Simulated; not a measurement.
{"formula": "CoTeI", "space_group": "Pmmn", "property": "electric field gradients and quadrupole couplings", "method": {"name": "r²SCAN+rVV10", "program": "dft", "known_error": "In our tests on 74 crystals, none a known magnet or with a U, 83 quadrupole couplings lay typically 10% from the measured ones, but small ones can be far off, and in four salts with nearly degenerate d orbitals Fe's Mössbauer splittings were mostly 1.6 to 3 times too large."}, "notes": ["The gradients are for atoms at rest. Vzz is the tensor's principal value of largest size. A coupling is the size of eQVzz/h, for the isotope's tabulated quadrupole moment Q (Stone, IAEA, INDC(NDS)-0833, 2021).", "Spin–orbit coupling is left out, which can move the gradients at and beside Te and I. In our tests it moved some heavy elements' by next to nothing, and Bi's in Bi₂Se₃ by over half.", "The gradients are those of the magnetic state, whose order, uneven filling of the orbitals or slight distortion can give a site a gradient or an asymmetry that the structure's symmetry forbids. Where it makes a site's atoms differ, the largest is given. An NQR line leaves out the hyperfine field of that order, which would split it.", "The remaining notes are on the crystal's structure and ground state.", "Without a U, r²SCAN+rVV10 can turn an insulating oxide or halide with moments into a metal.", "r²SCAN+rVV10 can give a metal moments that are too large, or that the real one lacks, and can choose the wrong order."], "caution": "Some of these results are doubtful; see the notes after them.", "values": {"sites": {"Co": {"Vzz_1e21_V_per_m2": -2.9, "asymmetry": 0.65, "isotope": "59Co", "quadrupole_coupling_size_MHz": 29.4, "highest_NQR_line_MHz": 6.03}, "Te": {"Vzz_1e21_V_per_m2": -16.7, "asymmetry": 0.95}, "I": {"Vzz_1e21_V_per_m2": -28.9, "asymmetry": 0.04, "Vzz_axis": "along b", "isotope": "127I", "quadrupole_coupling_size_MHz": 480, "highest_NQR_line_MHz": 144}}}, "structure": {"origin_choice": 2, "cell": {"a": 3.763, "b": 5.117, "c": 8.176}, "sites": [["Co", "2a", 0.25, 0.25, 0.1377], ["Te", "2b", 0.25, 0.75, 0.0696], ["I", "2b", 0.25, 0.75, 0.6456]], "relaxed_in": "r²SCAN+rVV10", "starting_structure": "a calculated one, made by putting other elements into a structure from the Materials Project or the Crystallography Open Database and relaxing it with the learned potential PET-OMat"}, "ground_state": {"method": "r²SCAN+rVV10", "program": "dft", "energy_above_hull_meV_per_atom": 81, "magnetic_order": "antiferromagnetic", "kind_of_order_is_decided_in_this_method": false}, "notes_on_the_results": {"notes": ["By Löwdin's projections, I's p orbital along the axis of Vzz holds 1.89 electrons, and the two across it 1.68 each on average. These counts move charge from anions to cations, so they compare only between sites with like neighbours, and to about 0.03 electron. In our tests such counts followed large changes of a gradient, but not always those of about 10%.", "At Co and Te, a coarser mesh of k-points may change the gradient by up to a quarter, or by 0.04 × 10²¹ V/m² where it is small.", "Where the asymmetry is near 1, Vzz's sign and axis say little.", "The remaining notes are on the crystal's structure and ground state.", "The magnetic order is undecided, since the lowest states are too close to rank with confidence.", "In its magnetic order, a distortion shifts atoms by up to 0.01 Å, which is averaged out in the structure that is given."]}, "run_times": {"this_property": ["r²SCAN+rVV10 single point with electric field gradients, 2 runs (12 atoms, spin-polarised): 70 s (280 k-points) and 3.3 min (630 k-points) on 16 vCPUs (Intel Xeon).", "r²SCAN+rVV10 single point (12 atoms, 280 k-points, spin-polarised): 2.2 min on 16 vCPUs (Intel Xeon).", "Together these used 1.8 vCPU-hours."]}}